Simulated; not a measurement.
{"formula": "Sr5Np5O18", "space_group": "P-1", "property": "magnetic ordering temperature, exchange couplings and magnons", "method": {"name": "r²SCAN+U (U = 1 eV on Np) fit to collinear orders' energies, with a classical Monte Carlo", "program": "The DFT code and UppASD 6.0.2", "known_error": "Our tests had too few crystals with such spins to give its error."}, "notes": ["These values belong to the calculated collinear order, which may well not be the real one, and another order would have others.", "The couplings are from the energies of collinear orders, with the relaxed crystal held. 25 runs were made, in cells of up to 56 atoms. The k-meshes have 12 to 30 points.", "The Curie–Weiss temperature is much rougher than an ordering temperature, and can have the wrong sign where couplings compete.", "With a U the couplings and magnons may still be too strong. Classical spins order too low, which can hide that in the temperature.", "An element's sites are numbered as they come in the structure.", "The remaining notes are on the crystal's structure and ground state.", "The ground state's moments on neptunium are the spins alone, without the orbital moments that spin–orbit coupling brings. The real moments on neptunium, and their order, may be quite different, or they may vanish.", "With spin–orbit coupling a gap in r²SCAN+U is usually too narrow, so it needn't be nearer the real one than the gap without.", "r²SCAN+U can choose the wrong magnetic order, or give one to a crystal that really has none."], "caution": "Some of these results are doubtful; see the notes after them.", "values": {"curie_temperature_K": null}, "structure": {"cell": {"a": 6.981, "b": 7.657, "c": 8.66, "alpha": 99.73, "beta": 97.71, "gamma": 107.58}, "sites": [["Sr", "1a", 0, 0, 0], ["Sr", "2i", 0.1982, 0.396, 0.4189], ["Sr", "2i", 0.4034, 0.8067, 0.806], ["Np", "1c", 0, 0.5, 0], ["Np", "2i", 0.2124, 0.9223, 0.4164], ["Np", "2i", 0.3799, 0.3027, 0.8059], ["O", "2i", 0.02, 0.6701, 0.849], ["O", "2i", 0.0192, 0.7282, 0.1687], ["O", "2i", 0.1354, 0.151, 0.5899], ["O", "2i", 0.1752, 0.7158, 0.5325], ["O", "2i", 0.2473, 0.1091, 0.2826], ["O", "2i", 0.3305, 0.557, 0.0054], ["O", "2i", 0.3338, 0.1034, 0.9305], ["O", "2i", 0.4553, 0.499, 0.6836], ["O", "2i", 0.5003, 0.8935, 0.3479]], "relaxed_in": "r²SCAN+U (U = 1 eV on Np)", "starting_structure": "a guess, made by putting other elements into another crystal's structure, and relaxing or resizing it with learned potentials"}, "ground_state": {"method": "r²SCAN+U", "program": "dft", "energy_above_hull_meV_per_atom": 0, "magnetic_order": "ferromagnetic", "kind_of_order_is_decided_in_this_method": false}, "notes_on_the_results": {"notes": ["Because of the f moments of Np, none of the figures below is given as a value.", "They are fitted to E = −Σ J e·e over pairs of unit vectors, so a positive J favours parallel spins. There are 16 couplings, out to 6.6 Å, which take in those of longer bonds. Of the couplings, 2 are too small to tell from none, and taken as none. The fit misses the energies by 0.01 meV per spin, where those energies span 4.9 meV per spin. The spins are Np1 1.0, Np2 2.0 and Np3 2.0 μB, by the orders' net moments. Spin–orbit coupling is left out, and the functional describes the f moments of Np badly, so what follows may be far from the truth.", "The chief couplings in meV, each with the first atom's number of such neighbours: Np2–Np2 +0.17 (1 at 3.82 Å), +1.12 (1 at 3.88 Å); Np2–Np3 −1.29 (1 at 3.85 Å), +1.64 (1 at 4.03 Å), −0.59 (1 at 4.25 Å), −0.05 (1 at 6.49 Å), +0.09 (1 at 6.53 Å), +0.07 (1 at 6.55 Å); Np1–Np3 +1.02 (2 at 3.86 Å), +1.23 (2 at 4.13 Å); Np3–Np3 +0.95 (1 at 3.90 Å); Np1–Np2 +2.13 (2 at 4.17 Å), +0.06 (2 at 6.54 Å), +0.05 (2 at 6.54 Å).", "All of one atom's couplings add up to: Np1 +8.97, Np2 +3.40, Np3 +3.08 meV.", "Cooled in UppASD, the model ends in another collinear order, 0.45 meV per spin below this order. That gain is 16.9% of the cooled state's energy. In that state the Np2–Np3 pairs at 3.85 Å that are parallel in this order have a mean cosine of −1.00, and the Np2–Np2 pairs at 3.88 Å that are parallel in this order have a mean cosine of −1.00.", "In a classical Monte Carlo (UppASD) the cooled state orders at 8.0 K, against 22 K in mean field. That state isn't the collinear order that was calculated. In one direction its order has next to no stiffness, since its layers or chains are hardly coupled or since couplings cancel, and a lone layer or chain of such spins never quite orders. So the Monte Carlo's figure is only an estimate: the temperature at which the order spreads across the finite sample that was simulated, or across one of its layers. Whether and where the real crystal orders would depend on its anisotropy and on quantum fluctuations, which are left out. The Curie–Weiss temperature is +12 K for these classical spins.", "With the same couplings, quantum spins that all had one S would have mean-field and Curie–Weiss temperatures (S + 1)/S times as large as these classical ones. But the model's moments differ in size, and if the real spins do too, no such factor holds.", "The remaining notes are on the crystal's structure and ground state.", "The magnetic order is undecided, since the lowest states are too close to rank with confidence.", "The gap depends on the order: in r²SCAN+U and on the same k-points, another state, with opposed spins and no net moment, has a gap that is 0.12 eV wider."]}, "run_times": {"this_property": ["r²SCAN+U single point, 25 runs (spin-polarised): from 52 s (56 atoms, 12 k-points) to 5.0 min (28 atoms, 30 k-points) on 16 vCPUs, summing to 72 min.", "UppASD, classical Heisenberg Monte Carlo temperature scan with the model's ground state (5 spins and 25 couplings per cell, supercells of some thousands of spins): 34 s on 16 vCPUs (AMD EPYC).", "Together these used 19 vCPU-hours."]}}